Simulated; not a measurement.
{"formula": "BaMgAgAl", "space_group": "R3m", "property": "Bader charges", "method": {"name": "r²SCAN, with Bader's analysis of the density", "program": "our DFT code", "known_error": "In our tests on over 100 crystals, our DFT code's and VASP's mean charges of an element differed by 0.01 e in the median, and by about 0.3 e at most, in perchlorates, where our DFT code's match a calculation with all the electrons."}, "notes": ["A Bader charge is not an oxidation state: in a salt it's usually smaller, and in an alloy it also counts how the atoms share the space.", "Our own script averages the atoms' charges, and gives any maximum of the density on a bond between two like atoms of a non-metal or metalloid to those atoms.", "Electrons between the atoms, as in an electride, count as an atom's unless the density has a maximum there."], "structure": {"cell": {"a": 4.764, "c": 18.041}, "sites": [["Ba", "3a", 0, 0, 0], ["Mg", "3a", 0, 0, 0.4944], ["Ag", "3a", 0, 0, 0.8161], ["Al", "3a", 0, 0, 0.1958]], "relaxed_in": "r²SCAN", "starting_structure": "a calculated one from the Alexandria database"}, "values": {"mean_charges_e": {"Ba": 1.19, "Mg": 1.39, "Ag": -1.7, "Al": -0.88}, "mean_basin_volumes_Å3": {"Ba": 34.2, "Mg": 9.8, "Ag": 38.3, "Al": 35.9}}, "ground_state": {"method": "r²SCAN", "program": "our DFT code", "energy_above_hull_meV_per_atom": 71, "magnetic_order": "none"}, "run_times": {"this_property": ["Our DFT code, r²SCAN single point with Bader charges (4 atoms, 1,936 k-points): 33 s on 4 vCPUs (AMD EPYC)."]}}